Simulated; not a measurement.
{"material": "ZrO2 with Ce on 12.5% of the cation sites, with the dopants filling adjacent cation planes in turn, normal to the polar phase's c axis, stress-free", "wanted": "its permittivity, stiffness and piezoelectric constants", "series": ["ZrO2 with 4 Ce on cation sites, in a cell of 32 formula units, stress-free: the dopants' arrangement changes", "ZrO2 with 4 X on cation sites, in a cell of 32 formula units, with the dopants filling adjacent cation planes in turn, normal to the polar phase's c axis, stress-free: the element X changes", "ZrO2 with n Ce on cation sites, in a cell of 32 formula units, with the dopants filling adjacent cation planes in turn, normal to the polar phase's c axis, stress-free: the number n changes"], "method": "Plane-wave PAW DFT in our DFT code, at 0 K, in a neutral periodic cell of 32 formula units, Zr28Ce4O64, with a smooth cutoff centred at 570 eV (510 in HSE06). Structures were searched with the learned potential PET-MAD, and relaxed on the forces of r²SCAN+rVV10. The search for the tetragonal phase leans against forms in which Hf and Zr lose their eighth bond, so such a form can lie lower. The cell's edges are relaxed and its angles held, but for the monoclinic one. Values in r²SCAN, PBEsol, LDA and HSE06 are each relaxed again in that functional, on its own lattice. Gaps are between the last filled and the first empty level on four k-points that include Γ, after a search for lower electronic states. Optical permittivities and Born charges are by perturbation theory, on k-points that our DFT code refines. The ions' harmonic response, the stiffness and the Berry phases are by finite differences on the k-point (¼, ¼, ¼), and in HSE06 on those four points.", "definitions": "Permittivities are relative and at fixed strain, stiffnesses are at fixed field, and piezoelectric constants are the proper ones. All are those of one domain, with no part from moving walls, hopping defects or a change of phase. Axes 1, 2 and 3 are x, y and z, which lie along or near each cell's a, b and c. In the polar phase a is the long axis, and c points along the polarisation as counted from the fluorite structure. The tetragonal phase has a cell like the fluorite's, and its fourfold axis is that of its largest shift, which is usually a. d33f is along c, with the plane across it clamped. A mean is a third of the trace. The effective polar frequency is that at which one vibration with all the Born charges' strength would give the ions' part of the permittivity. The shifts are means along axis 3, for a field or a strain along it, and linearity is tested only there. Coordinations are Hoppe's effective ones.", "known_errors": ["Mean errors of r²SCAN+rVV10 against measurements at room temperature, with marks that were set beforehand: monoclinic and polar fluorites' static permittivity, 17% on 4 values (mark 25%); bulk yttria-stabilised zirconia's static permittivity, 21% on 4 values (mark 20%) and 44% on 1 change with doping, which misses; doped tetragonal and cubic films' static permittivity, 41% on 6 values (mark 25%), which misses; yttria-stabilised zirconia's optical permittivity, 9% on 1 value (mark 10%).", "For HfO2 and its alloys alone, the sizes were off by these amounts: static permittivity −31 to +145% (8 values).", "For ZrO2 and its alloys alone, the sizes were off by these amounts: static permittivity −11 to +27% (6 values); optical permittivity +9% (1 value).", "Laboratories differ by up to about half on these permittivities. Stiffnesses, piezoelectric constants, strained films and uncompensated vacancies weren't checked against measurements.", "Against denser k-meshes, in one or two doped cells, the semilocal permittivities, stiffnesses and e33 moved by 0.2% at most, and the shears' e by under 2%, but the one k-point splits tetragonal HfO2's two equal principal values by up to 6%.", "In 16 polar cells VASP, along our DFT code's patterns of shifts, differed on average by 2.9% in the ions' part of ε33, 3.7% in e33 and 0.6% in C33.", "In 3 doped hafnias, the standard deviation between two or three quasi-random arrangements was 0 to 2% in the monoclinic phase's mean static permittivity, 1 to 5% in the polar one's, 18 to 39% in the tetragonal one's and 7 to 43% in e33.", "In 5 doped zirconias, the standard deviation between two or three quasi-random arrangements was 0 to 1% in the monoclinic phase's mean static permittivity, 1 to 10% in the polar one's, 2 to 7% in the tetragonal one's and 3 to 32% in e33."], "phases": {"polar orthorhombic (Pca2₁)": {"mean_static_permittivity": {"r²SCAN+rVV10": 28.7, "r²SCAN": 29.5, "PBEsol": 30.4, "LDA": 29.0, "HSE06": 28.2}, "static_permittivity_11_22_33": {"r²SCAN+rVV10": [23.6, 29.0, 33.4], "r²SCAN": [24.1, 30.3, 34.1], "PBEsol": [25.1, 31.2, 35.0], "LDA": [23.8, 29.0, 34.3], "HSE06": [22.9, 29.0, 32.7]}, "mean_optical_permittivity": {"r²SCAN+rVV10": 5.3, "r²SCAN": 5.28, "PBEsol": 5.82, "LDA": 5.8, "HSE06": 4.8}, "e33_C_per_m2": {"r²SCAN+rVV10": -1.87, "r²SCAN": -1.58, "PBEsol": -1.68, "LDA": -1.93, "HSE06": -1.42}, "e31_C_per_m2": {"r²SCAN+rVV10": -1.48, "r²SCAN": -1.76, "PBEsol": -1.2, "LDA": -0.61, "HSE06": -1.82}, "e32_C_per_m2": {"r²SCAN+rVV10": -2.11, "r²SCAN": -2.04, "PBEsol": -1.92, "LDA": -1.84, "HSE06": -1.93}, "e15_C_per_m2": {"r²SCAN+rVV10": -0.14, "r²SCAN": -0.2, "PBEsol": -0.11, "LDA": 0.0, "HSE06": -0.24}, "e24_C_per_m2": {"r²SCAN+rVV10": 0.7, "r²SCAN": 0.71, "PBEsol": 0.75, "LDA": 0.78, "HSE06": 0.63}, "d33_pm_per_V": {"r²SCAN+rVV10": -3.2, "r²SCAN": -2.0, "PBEsol": -3.0, "LDA": -4.2, "HSE06": -1.5}, "d31_pm_per_V": {"r²SCAN+rVV10": -1.5, "r²SCAN": -3.2, "PBEsol": -0.8, "LDA": 1.7, "HSE06": -3.9}, "d32_pm_per_V": {"r²SCAN+rVV10": -3.9, "r²SCAN": -3.6, "PBEsol": -3.8, "LDA": -3.9, "HSE06": -3.1}, "d15_pm_per_V": {"r²SCAN+rVV10": -1.8, "r²SCAN": -2.8, "PBEsol": -1.5, "LDA": 0.1, "HSE06": -3.4}, "d24_pm_per_V": {"r²SCAN+rVV10": 8.6, "r²SCAN": 8.9, "PBEsol": 9.9, "LDA": 9.7, "HSE06": 7.6}, "d33f_pm_per_V": {"r²SCAN+rVV10": -5.05, "r²SCAN": -4.2, "PBEsol": -4.62, "LDA": -5.07, "HSE06": -3.58}, "C11_C22_C33_GPa": {"r²SCAN+rVV10": [347, 379, 369], "r²SCAN": [323, 378, 374], "PBEsol": [337, 371, 362], "LDA": [373, 394, 379], "HSE06": [320, 397, 393]}, "C23_C13_C12_GPa": {"r²SCAN+rVV10": [131, 112, 144], "r²SCAN": [131, 103, 132], "PBEsol": [132, 116, 144], "LDA": [143, 136, 165], "HSE06": [137, 100, 131]}, "C44_C55_C66_GPa": {"r²SCAN+rVV10": [82, 76, 111], "r²SCAN": [80, 70, 105], "PBEsol": [76, 70, 105], "LDA": [80, 77, 114], "HSE06": [83, 68, 106]}, "Hill_bulk_and_shear_moduli_GPa": {"r²SCAN+rVV10": [207, 99], "r²SCAN": [200, 96], "PBEsol": [206, 93], "LDA": [226, 99], "HSE06": [203, 98]}, "gap_eV": {"r²SCAN+rVV10": 2.32, "r²SCAN": 2.28, "PBEsol": 2.04, "LDA": 2.1, "HSE06": 3.99}, "lattice_constants_A": {"r²SCAN+rVV10": [5.305, 5.118, 5.138], "r²SCAN": [5.322, 5.128, 5.152], "PBEsol": [5.288, 5.107, 5.125], "LDA": [5.241, 5.075, 5.087], "HSE06": [5.304, 5.11, 5.133]}, "what_explains_them_in_r²SCAN+rVV10": {"volume_per_cation_site_A3": 34.87, "density_g_per_cm3": 6.159, "by_element": {"Ce": {"coordination": 6.8, "bond_A": 2.271, "bader_charge_e": 2.41, "mean_born_charge_e": 5.55, "shift_against_O_pm_per_MV_per_cm": 1.53, "shift_against_O_pm_per_percent_of_strain": -1.79}, "Zr": {"coordination": 6.7, "bond_A": 2.15, "bader_charge_e": 2.69, "mean_born_charge_e": 5.44, "shift_against_O_pm_per_MV_per_cm": 1.16, "shift_against_O_pm_per_percent_of_strain": -1.27}, "O": {"coordination": 3.4, "bond_A": 2.16, "bader_charge_e": -1.33, "mean_born_charge_e": -2.73}}, "largest_shear_stress_that_the_held_shape_leaves_GPa": 0.7, "anions'_mean_polar_shift_A": 0.261, "effective_polar_frequency_per_cm": 282, "ions'_part_of_the_permittivity_33": {"linear": 28.1, "between fields of ±1 MV/cm": 28.2}, "with_the_ions_clamped": {"e33_C_per_m2": 0.65, "C33_GPa": 414}, "ions'_part_of_e33_C_per_m2": {"linear": -2.51, "between strains of ±0.5%": -2.52}}}, "tetragonal (P4₂/nmc)": {"mean_static_permittivity": {"r²SCAN+rVV10": 46.7, "r²SCAN": 54.8, "PBEsol": 48.5, "LDA": 38.5, "HSE06": 51.8}, "static_permittivity's_principal_values": {"r²SCAN+rVV10": [20.8, 55.6, 63.6], "r²SCAN": [20.6, 67.8, 76.1], "PBEsol": [22.7, 56.5, 66.4], "LDA": [23.4, 42.3, 49.8], "HSE06": [20.5, 64.2, 70.6]}, "mean_optical_permittivity": {"r²SCAN+rVV10": 5.35, "r²SCAN": 5.33, "PBEsol": 5.89, "LDA": 5.9, "HSE06": 4.86}, "Hill_bulk_and_shear_moduli_GPa": {"r²SCAN+rVV10": [188, 73]}, "gap_eV": {"r²SCAN+rVV10": 2.56, "r²SCAN": 2.51, "PBEsol": 2.27, "LDA": 2.33, "HSE06": 4.16}, "lattice_constants_A": {"r²SCAN+rVV10": [5.232, 5.132, 5.127], "r²SCAN": [5.261, 5.143, 5.138], "PBEsol": [5.205, 5.119, 5.112], "LDA": [5.138, 5.082, 5.075], "HSE06": [5.236, 5.122, 5.117]}, "share_of_Hf_and_Zr_with_eight_bonds_of_those_that_vacancies_allow": {"r²SCAN+rVV10": 1.0, "r²SCAN": 1.0, "PBEsol": 1.0, "LDA": 1.0, "HSE06": 1.0}, "what_explains_them_in_r²SCAN+rVV10": {"volume_per_cation_site_A3": 34.42, "density_g_per_cm3": 6.24, "by_element": {"Ce": {"coordination": 7.8, "bond_A": 2.304, "bader_charge_e": 2.42, "mean_born_charge_e": 5.42, "shift_against_O_pm_per_MV_per_cm": 1.73}, "Zr": {"coordination": 6.6, "bond_A": 2.157, "bader_charge_e": 2.69, "mean_born_charge_e": 5.51, "shift_against_O_pm_per_MV_per_cm": 2.42}, "O": {"coordination": 3.4, "bond_A": 2.175, "bader_charge_e": -1.33, "mean_born_charge_e": -2.75}}, "anions'_mean_tetragonal_shift_along_a_b_c_A": [0.24, 0.06, 0.0], "effective_polar_frequency_per_cm": 213, "ions'_part_of_the_permittivity_33": {"linear": 58.1, "between fields of ±1 MV/cm": 57.8}}}, "monoclinic (P2₁/c)": {"mean_static_permittivity": {"r²SCAN+rVV10": 21.6, "r²SCAN": 21.9, "PBEsol": 22.3, "LDA": 21.1, "HSE06": 20.9}, "static_permittivity's_principal_values": {"r²SCAN+rVV10": [18.0, 22.5, 24.2], "r²SCAN": [18.5, 22.7, 24.4], "PBEsol": [18.8, 23.1, 25.1], "LDA": [17.7, 21.9, 23.8], "HSE06": [18.0, 21.5, 23.2]}, "mean_optical_permittivity": {"r²SCAN+rVV10": 5.12, "r²SCAN": 5.07, "PBEsol": 5.57, "LDA": 5.58, "HSE06": 4.62}, "Hill_bulk_and_shear_moduli_GPa": {"r²SCAN+rVV10": [144, 83]}, "gap_eV": {"r²SCAN+rVV10": 2.37, "r²SCAN": 2.34, "PBEsol": 2.09, "LDA": 2.15, "HSE06": 4.08}, "lattice_constants_A": {"r²SCAN+rVV10": [5.326, 5.173, 5.283], "r²SCAN": [5.389, 5.209, 5.262], "PBEsol": [5.346, 5.181, 5.252], "LDA": [5.279, 5.135, 5.229], "HSE06": [5.381, 5.202, 5.229]}, "what_explains_them_in_r²SCAN+rVV10": {"angles_deg": [90.0, 90.0, 98.7], "volume_per_cation_site_A3": 35.97, "density_g_per_cm3": 5.971, "by_element": {"Ce": {"coordination": 6.8, "bond_A": 2.26, "bader_charge_e": 2.4, "mean_born_charge_e": 5.54, "shift_against_O_pm_per_MV_per_cm": 0.64}, "Zr": {"coordination": 6.7, "bond_A": 2.148, "bader_charge_e": 2.68, "mean_born_charge_e": 5.37, "shift_against_O_pm_per_MV_per_cm": 0.62}, "O": {"coordination": 3.4, "bond_A": 2.159, "bader_charge_e": -1.32, "mean_born_charge_e": -2.69}}, "largest_shear_stress_that_the_held_shape_leaves_GPa": 0.3, "effective_polar_frequency_per_cm": 332, "ions'_part_of_the_permittivity_33": {"linear": 17.2, "between fields of ±1 MV/cm": 17.2}}}}, "changes": {"from": "ZrO2 with Ce on 12.5% of the cation sites, stress-free", "the polar phase's mean static permittivity": {"r²SCAN+rVV10": 0.8, "r²SCAN": 0.7, "PBEsol": 0.9, "LDA": 1.2, "HSE06": 0.5, "methods_agree_on_the_sign": "yes"}, "the polar phase's e33, in C/m²": {"r²SCAN+rVV10": -0.03, "r²SCAN": 0.01, "PBEsol": -0.01, "LDA": -0.03, "HSE06": 0.07, "methods_agree_on_the_sign": "no"}, "the polar phase's d33 with its plane clamped, in pm/V": {"r²SCAN+rVV10": -0.01, "r²SCAN": 0.1, "PBEsol": 0.05, "LDA": 0.01, "HSE06": 0.26, "methods_agree_on_the_sign": "too close to tell"}, "the tetragonal phase's mean static permittivity": {"r²SCAN+rVV10": 0.5, "r²SCAN": 0.1, "PBEsol": 0.8, "LDA": 1.0, "HSE06": 0.7, "methods_agree_on_the_sign": "too close to tell"}, "the monoclinic phase's mean static permittivity": {"r²SCAN+rVV10": 0.1, "r²SCAN": 0.1, "PBEsol": 0.0, "LDA": 0.1, "HSE06": 0.1, "methods_agree_on_the_sign": "too close to tell"}}, "r²SCAN+rVV10_structure_of_the_polar_phase": {"cell_A": [[10.61, 0.0, 0.0], [0.0, 10.235, 0.0], [0.0, 0.0, 10.276]], "fractional_positions": {"Ce": "0.9879 0.9958 0.9963; 0.4970 0.5006 0.9959; 0.2402 0.7497 0.9929; 0.2430 0.2558 0.9977", "Zr": "0.9837 0.9929 0.4992; 0.0087 0.7540 0.7438; 0.0143 0.7576 0.2513; 0.9822 0.4893 0.0025; 0.9818 0.4921 0.4993; 0.0122 0.2613 0.7465; 0.0145 0.2617 0.2547; 0.7619 0.9922 0.7469; 0.7649 0.9916 0.2544; 0.7360 0.7611 0.0046; 0.7347 0.7576 0.5010; 0.7645 0.4907 0.7518; 0.7652 0.4924 0.2512; 0.7349 0.2555 0.0008; 0.7329 0.2580 0.4996; 0.4881 0.9922 0.0035; 0.4831 0.9923 0.5002; 0.5156 0.7625 0.7497; 0.5152 0.7606 0.2579; 0.4855 0.4921 0.5000; 0.5148 0.2560 0.7478; 0.5154 0.2570 0.2528; 0.2641 0.9915 0.7460; 0.2645 0.9894 0.2540; 0.2316 0.7578 0.4993; 0.2631 0.4922 0.7420; 0.2648 0.4894 0.2567; 0.2337 0.2574 0.4995", "O": "0.8599 0.8534 0.8689; 0.8829 0.8588 0.6217; 0.8641 0.8569 0.3759; 0.8780 0.8496 0.1286; 0.9242 0.5923 0.8239; 0.8170 0.5945 0.5775; 0.9309 0.5905 0.3235; 0.8127 0.5881 0.0723; 0.8649 0.3549 0.8750; 0.8822 0.3584 0.6238; 0.8627 0.3579 0.3759; 0.8857 0.3564 0.1262; 0.9209 0.0968 0.8110; 0.8137 0.0910 0.5676; 0.9326 0.0916 0.3215; 0.8125 0.0941 0.0787; 0.6158 0.8906 0.8760; 0.6331 0.8917 0.6249; 0.6144 0.8931 0.3781; 0.6368 0.9001 0.1267; 0.6669 0.6456 0.8358; 0.5672 0.6572 0.5775; 0.6826 0.6569 0.3285; 0.5730 0.6705 0.0858; 0.6223 0.3833 0.8687; 0.6345 0.3927 0.6229; 0.6133 0.3925 0.3749; 0.6426 0.3853 0.1290; 0.6748 0.1503 0.8260; 0.5665 0.1562 0.5749; 0.6807 0.1568 0.3256; 0.5633 0.1613 0.0728; 0.3720 0.8701 0.8702; 0.3835 0.8577 0.6240; 0.3629 0.8576 0.3779; 0.3936 0.8593 0.1308; 0.4106 0.6135 0.8259; 0.3153 0.5906 0.5683; 0.4330 0.5934 0.3268; 0.3193 0.5854 0.0856; 0.3712 0.3676 0.8638; 0.3847 0.3574 0.6219; 0.3645 0.3569 0.3779; 0.3873 0.3556 0.1334; 0.4200 0.1055 0.8320; 0.3173 0.0930 0.5746; 0.4318 0.0918 0.3268; 0.3176 0.0786 0.0784; 0.1167 0.8862 0.8629; 0.1333 0.8931 0.6208; 0.1129 0.8919 0.3759; 0.1349 0.8905 0.1319; 0.1681 0.6504 0.8070; 0.0629 0.6592 0.5657; 0.1811 0.6581 0.3226; 0.0593 0.6567 0.0734; 0.1125 0.3948 0.8713; 0.1325 0.3918 0.6233; 0.1139 0.3924 0.3789; 0.1297 0.4027 0.1312; 0.1659 0.1478 0.8187; 0.0647 0.1602 0.5684; 0.1834 0.1587 0.3235; 0.0666 0.1661 0.0829"}}, "run_times": ["one phase's search with PET-MAD, and its r²SCAN+rVV10 relaxations in our DFT code, 6 runs (96 atoms): 132 to 732 s each on 8 vCPUs (AMD EPYC, Intel Xeon).", "r²SCAN+rVV10 relaxations and responses to fields and strains, for 3 phases, in our DFT code (96 atoms): 5,138 s on 16 vCPUs (Intel Xeon 6975P-C).", "the phases relaxed again in r²SCAN, in our DFT code, with steps from PET-MAD (96 atoms): 136 s on 8 vCPUs (AMD EPYC).", "r²SCAN relaxations and responses to fields and strains, for 3 phases, in our DFT code (96 atoms): 3,252 s on 16 vCPUs (Intel Xeon).", "the phases relaxed again in PBEsol, in our DFT code, with steps from PET-MAD (96 atoms): 108 s on 8 vCPUs (AMD EPYC).", "PBEsol relaxations and responses to fields and strains, for 3 phases, in our DFT code (96 atoms): 1,197 s on 16 vCPUs (AMD EPYC 9R45).", "the phases relaxed again in LDA, in our DFT code, with steps from PET-MAD (96 atoms): 122 s on 8 vCPUs (AMD EPYC).", "LDA relaxations and responses to fields and strains, for 3 phases, in our DFT code (96 atoms): 1,303 s on 16 vCPUs (AMD EPYC 9R45).", "HSE06 relaxations and responses to fields and strains, for 3 phases, in our DFT code (96 atoms): 35,373 s on 16 vCPUs (Intel Xeon Platinum 8488C)."]}